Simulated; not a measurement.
{"formula": "CuAt2O6", "space_group": "P2_1", "property": "magnetic ground state among collinear orders", "method": {"name": "r²SCAN+U (U = 3 eV on Cu)", "program": "dft", "known_error": "It can choose the wrong order, or give one to a crystal that really has none, and on three antiferromagnets of divalent Cu in our tests, r²SCAN with a U made the strongest coupling 1.3 to 1.9 times the measured one."}, "notes": ["The moments are spins alone, and a site's is that within a sphere whose radius is about 0.4 of its atom's shortest bond.", "A label such as O2 counts that element's sites, in the structure's order.", "The values with spin–orbit coupling rest on a further run, with no atom moved and the spins started along c. All the others leave it out.", "Nearly all the compounds of At from which the hull is built are copies of like elements' compounds, so a missing competing phase is likelier than usual.", "Spin–orbit coupling, left out unless a result names it, is strong in At. In our r²SCAN tests it raised four astatides' formation energies by 0.2 eV per At atom, lowered KAtF₄'s by as much, and narrowed the astatides' gaps by up to 0.9 eV.", "In our tests on ten oxides and oxychlorides of divalent Cu, the gap in r²SCAN with a U missed measured ones by 0.4 eV on average, and was from 1.0 too narrow to 0.4 too wide.", "With spin–orbit coupling a gap in r²SCAN+U is usually too narrow, so it needn't be nearer the real one than the gap without."], "caution": "Some of these results are doubtful; see the notes after them.", "values": {"magnetic_order": "antiferromagnetic", "kind_of_order_is_decided_in_this_method": true, "net_moment_μB_per_formula_unit": 0.0, "site_moments_μB": {"Cu": [0.72, -0.72], "O2": [0.05, -0.05], "O3": [0.06, -0.06], "O4": [0.04, -0.04], "O6": [0.06, -0.06]}, "with_spin_orbit": {"sizes_of_spin_moments_μB": {"Cu": 0.71}}, "without_it_on_the_same_k_points": {"sizes_of_spin_moments_μB": {"Cu": 0.72}}, "list_of_orders": [{"order": "the ground state's order (spins opposed in none of the Cu–Cu pairs at 4.93 Å, none at 5.49 Å, none at 5.55 Å and all at 5.92 Å)", "energy_meV_per_magnetic_atom": -1.5}, {"order": "spins opposed in none of the Cu–Cu pairs at 4.93 Å, none at 5.49 Å, all at 5.55 Å and none at 5.92 Å", "energy_meV_per_magnetic_atom": -1.1}, {"order": "spins opposed in all of the Cu–Cu pairs at 4.93 Å, half at 5.49 Å, none at 5.55 Å and half at 5.92 Å", "energy_meV_per_magnetic_atom": -0.8}, {"order": "spins opposed in all of the Cu–Cu pairs at 4.93 Å, half at 5.49 Å, all at 5.55 Å and half at 5.92 Å", "energy_meV_per_magnetic_atom": -0.5}, {"order": "parallel spins", "energy_meV_per_magnetic_atom": 0}]}, "structure": {"cell": {"a": 5.548, "b": 4.932, "c": 9.233, "beta": 95.85}, "sites": [["Cu", "2a", 0.2177, 0, 0.245], ["At", "2a", 0.26, 0.0282, 0.8986], ["At", "2a", 0.2629, 0.5472, 0.5675], ["O", "2a", 0.0027, 0.7915, 0.6149], ["O", "2a", 0.1026, 0.3121, 0.7609], ["O", "2a", 0.1209, 0.1904, 0.0651], ["O", "2a", 0.3636, 0.8025, 0.4151], ["O", "2a", 0.4375, 0.7332, 0.0784], ["O", "2a", 0.5131, 0.2302, 0.2815]], "relaxed_in": "r²SCAN+U (U = 3 eV on Cu)", "starting_structure": "a guess, made by putting other elements into another crystal's structure, with its cell estimated from like compounds, by learned potentials and a fit to DFT's volumes"}, "ground_state": {"method": "r²SCAN+U", "program": "dft", "energy_above_hull_meV_per_atom": 0}, "notes_on_the_results": {"notes": ["By their coarse meshes of k-points, the list's energies can be several meV off.", "Spins are parallel out to 5.55 Å, and opposed in all of the Cu–Cu pairs at 5.92 Å and in all at 6.03 Å. The spins form (001) layers 4.5 to 4.7 Å apart, two up and two down.", "This is the lowest state found from 11 collinear starts. The list's distances and energies, per Cu, are from rougher runs with fewer k-points, on the structure relaxed from parallel spins. With the full k-points, and relaxed only where that promised a gain, this state lies 1.4 meV per Cu below parallel spins. Relaxing this order promised next to no gain, so its structure is the one to which the parallel start relaxed. The list leaves out further states, from −0.5 up.", "The electrons with a U may settle in several states, and this is the lowest that a search found in this cell.", "The ground state's band edges weren't searched for again with spin–orbit coupling, so its gap with that may be too wide."]}}